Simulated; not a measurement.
{"material": "amorphous ZrTiO₄", "nominal_atomic_percent": {"O": 66.67, "Ti": 16.67, "Zr": 16.67}, "how_its_cells_were_made": "The learned potential PET-MAD-S 1.6 cooled 6 melts of about 102 atoms (starting temperature 3600 to 3900 K) at 79 to 85 K/ps, with its pressure corrected to DFT's, to 45% of their starting temperature, and then to 300 K in a few ps. VASP, in r²SCAN+rVV10 without spin, then relaxed each glass's atoms and volume at 0 K. Springs kept the hot anions from pairing. So fast a quench leaves more disorder than a real glass has, and the composition may really crystallise or unmix.", "cell": "Number 6 of 6. One cell's values scatter about the glass's.", "atoms_in_the_cell": {"O": 68, "Ti": 17, "Zr": 17}, "structure": {"method": "A learned potential's quench, last relaxed in r²SCAN+rVV10 by our DFT code.", "cubic_cell_side_angstrom": 10.646, "positions_angstrom": {"O": [[2.91, 6.32, 8.52], [5.38, 2.19, 9.04], [0.16, 6.34, 8.71], [5.0, 4.5, 9.99], [10.45, 8.86, 3.15], [4.7, 7.83, 8.03], [6.48, 6.16, 4.27], [5.58, 8.04, 2.85], [3.48, 6.74, 3.76], [10.17, 9.41, 6.26], [8.06, 2.93, 7.95], [3.23, 1.39, 9.95], [8.09, 8.03, 2.6], [2.0, 4.21, 10.2], [3.33, 3.1, 1.26], [3.91, 6.46, 1.17], [8.88, 7.36, 4.97], [4.99, 10.53, 7.98], [1.04, 1.1, 5.77], [2.12, 5.16, 6.29], [7.97, 9.88, 4.53], [5.91, 7.94, 10.54], [1.79, 5.02, 2.19], [8.98, 1.01, 0.59], [1.62, 10.08, 8.3], [10.11, 3.88, 0.42], [7.96, 3.1, 2.13], [5.7, 3.63, 7.05], [5.41, 1.61, 1.09], [3.1, 3.38, 4.36], [0.65, 1.77, 10.2], [0.35, 9.61, 0.69], [9.08, 1.83, 5.58], [2.51, 8.64, 2.27], [5.08, 4.35, 3.0], [3.56, 9.46, 10.32], [7.65, 4.09, 5.41], [8.64, 6.32, 0.07], [6.75, 5.72, 1.62], [5.66, 9.3, 5.01], [7.34, 9.64, 7.73], [1.98, 0.87, 1.75], [7.67, 3.33, 10.4], [0.7, 2.98, 3.13], [0.08, 6.88, 1.58], [9.28, 0.55, 8.45], [8.99, 5.55, 6.89], [7.31, 0.35, 2.44], [0.69, 6.51, 4.18], [1.87, 7.35, 10.62], [6.82, 7.66, 6.35], [3.05, 3.48, 8.1], [10.62, 3.75, 5.35], [2.16, 10.0, 4.3], [6.67, 0.87, 6.0], [4.59, 5.79, 6.23], [6.94, 0.28, 10.12], [4.07, 1.76, 6.21], [10.51, 3.45, 8.06], [4.61, 0.27, 3.4], [3.54, 8.7, 6.04], [6.84, 5.54, 8.45], [1.33, 7.67, 6.65], [6.12, 2.27, 3.85], [9.0, 5.29, 2.85], [8.54, 8.87, 0.32], [10.34, 0.61, 3.2], [9.46, 8.44, 8.66]], "Ti": [[8.66, 4.73, 1.1], [7.3, 1.68, 1.07], [3.17, 6.91, 6.82], [5.55, 9.01, 6.98], [2.0, 6.81, 1.77], [9.84, 7.06, 3.37], [1.3, 10.05, 2.66], [3.68, 3.28, 9.94], [0.01, 1.88, 4.57], [4.92, 6.23, 2.73], [9.18, 3.72, 6.59], [7.25, 7.37, 0.92], [7.11, 8.03, 4.38], [6.35, 0.43, 4.12], [8.28, 9.9, 9.29], [5.49, 1.62, 7.19], [6.47, 3.88, 8.99]], "Zr": [[6.71, 5.63, 6.47], [1.54, 9.81, 6.36], [3.92, 7.47, 10.0], [3.86, 8.88, 3.92], [1.39, 4.76, 8.39], [1.28, 2.99, 1.19], [9.44, 2.4, 9.52], [3.78, 3.83, 6.26], [10.4, 7.58, 10.34], [1.7, 0.03, 10.18], [7.07, 4.24, 3.52], [1.43, 4.65, 4.19], [9.99, 7.39, 6.97], [9.07, 9.97, 2.09], [8.62, 0.06, 6.37], [4.27, 2.34, 2.86], [4.93, 0.32, 10.06]]}}, "density": {"method": "The volume that VASP's r²SCAN+rVV10 gave after the learned potential's quench.", "known_error": "It was 4% from the measured density (root mean square) in 45 oxide glasses and dense films.", "g_per_cm3": 4.75}, "thermal_conductivity": {"method": "Calculated by the harmonic theory of Allen and Feldman, in r²SCAN+rVV10 without spin, by our plane-wave PAW DFT code. That relaxed the cell's atoms again at its volume, to 0.003 eV/Å, and found its force constants by perturbation theory, at 500 eV and Γ. They were interpolated to 4×4×4 wavevectors, with the long-ranged forces of the Born charges. A mode's diffusivity sums its couplings to the others by the heat flux, and we gave that sum's delta function a Gaussian's standard deviation of 1.2 meV, which is four spacings of the lower half of the modes. The modes have Bose–Einstein statistics, and the structure is frozen at every temperature. Anharmonicity, the long free paths of sound waves, any electrons' heat and a film's interfaces are left out.", "known_error": "It usually reads low, and it failed its check on films. For about 55 bulk oxide glasses at room temperature, it gave a median 0.8 of the measured value, and 0.65 to 1.1 for eight in ten. About a quarter of those were measured as diffusivities, which we multiplied by our own heat capacities. For 19 oxide and nitride films the median was 0.8 too, but that range was 0.5 to 1.6, and it predicted the changes between one laboratory's films no better than assuming none. In–Zn and In–Ga–Zn oxides read 0.45 to 0.75, and no oxide of Hf or Zr could be checked. Other temperatures are nearly unchecked, and the cold values can be much lower still, as Si₃N₄'s was at 100 K.", "cautions": ["Some of these results are doubtful; see the notes after them."], "at_300_k_w_per_m_k": 1.14, "along_x_y_and_z_at_300_k_w_per_m_k": [1.15, 1.12, 1.14], "by_temperature_w_per_m_k": {"100 K": 0.525, "150 K": 0.76, "200 K": 0.93, "250 K": 1.05, "300 K": 1.14, "400 K": 1.24, "500 K": 1.3, "600 K": 1.34}, "notes_on_the_results": {"cautions": ["In this cell, some interpolated modes away from Γ are imaginary, and are left out.", "In this cell, halving or doubling the Gaussian changes the value at 100 K by 14%."]}}, "dielectric_response": {"method": "Perturbation theory in r²SCAN+rVV10 by our DFT code, on a shifted 2×2×2 mesh, with the ions' part from the harmonic modes at Γ. One soft mode can dominate that part in a cell.", "known_error": "These weren't themselves checked against measurements. In 356 oxide cells both constants were a median 2% above those of a method in VASP, whose static constant erred by about 25% against measured oxides. That one was 1.6 to 1.8 times too high for five of nine films with much La or Zr, and only 0.4 to 0.6 of the four highest measured constants, those of Nb₂O₅, SrTa₂O₆, LaLuO₃ and a bismuth borate.", "electronic_dielectric_constant": 5.14, "static_dielectric_constant": 26.8, "mean_born_charges_e": {"O": -2.62, "Ti": 5.01, "Zr": 5.48}}, "run_times": ["r²SCAN+rVV10 relaxation, perturbation theory with a field and Allen–Feldman sums in our DFT code (102 atoms): 513 s on 16 vCPUs (AMD EPYC)."]}